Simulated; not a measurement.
{"formula": "CrPSe3S", "space_group": "C2/m", "property": "magnetic ground state among collinear orders", "method": {"name": "r²SCAN+rVV10", "program": "dft", "known_error": "On insulators without a U in our tests, it told rightly whether a magnet has a net moment or is an antiferromagnet in 124 of 135, missed measured ordered moments by 0.4 μB on average, and gave an order to 9 of 22 that really have none. Its competing phases and elements may have used one too. Put on one zero, their energies agreed within 0.13 meV per atom in nine of ten, but about one magnetic run in fifty ended in another state."}, "notes": ["The moments are spins alone, and a site's is that within a sphere whose radius is about 0.4 of its atom's shortest bond.", "A label such as Se1 counts that element's sites, in the structure's order.", "Without a U, the gap in r²SCAN+rVV10 of a compound with moments on an open d shell can be several times too narrow."], "caution": "Some of these results are doubtful; see the notes after them.", "values": {"magnetic_order": "antiferromagnetic", "kind_of_order_is_decided_in_this_method": true, "net_moment_μB_per_formula_unit": 0.0, "site_moments_μB": {"Cr": [2.79, -2.79], "Se1": [0.04, -0.04], "S": [0.04, -0.04]}, "list_of_orders": [{"order": "the ground state's order (spins opposed in none of the Cr–Cr pairs at 3.61 Å, none at 3.86 Å, none at 5.72 Å and all at 6.46 Å)", "energy_meV_per_magnetic_atom": -2.3}, {"order": "parallel spins", "energy_meV_per_magnetic_atom": 0}, {"order": "spins opposed in none of the Cr–Cr pairs at 3.61 Å, none at 3.86 Å, all at 5.72 Å and none at 6.46 Å", "energy_meV_per_magnetic_atom": 0.7}, {"order": "spins opposed in none of the Cr–Cr pairs at 3.61 Å, none at 3.86 Å, all at 5.72 Å and all at 6.46 Å", "energy_meV_per_magnetic_atom": 2.3}, {"order": "spins opposed in all of the Cr–Cr pairs at 3.61 Å, none at 3.86 Å, half at 5.72 Å and none at 6.46 Å", "energy_meV_per_magnetic_atom": 9.2}]}, "structure": {"cell": {"a": 11.434, "b": 7.463, "c": 6.455, "beta": 90.91}, "sites": [["Cr", "4g", 0, 0.2415, 0], ["P", "4i", 0.2004, 0, 0.8383], ["Se", "4i", 0.3976, 0, 0.8061], ["Se", "8j", 0.1334, 0.2438, 0.6947], ["S", "4i", 0.1249, 0, 0.1314]], "relaxed_in": "r²SCAN+rVV10", "starting_structure": "a calculated one from the Open Quantum Materials Database"}, "ground_state": {"method": "r²SCAN+rVV10", "program": "dft", "energy_above_hull_meV_per_atom": 12}, "notes_on_the_results": {"notes": ["By their coarse meshes of k-points, the list's energies can be several meV off.", "Spins are parallel out to 5.72 Å, and opposed in all of the Cr–Cr pairs at 6.46 Å and in none at 6.83 Å. The spins form alternating (001) layers, 6.5 Å apart.", "This is the lowest state found from 13 collinear starts. The list's distances and energies, per Cr, are from rougher runs with fewer k-points, on the structure relaxed from parallel spins. With the full k-points, and relaxed only where that promised a gain, this state lies 2.3 meV per Cr below parallel spins. Relaxing this order promised next to no gain, so its structure is the one to which the parallel start relaxed. The list leaves out further states, from +9.3 up."]}}